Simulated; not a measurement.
{"formula": "Sr3Zn2Ga2", "space_group": "C2/m", "property": "orbital make-up of the electronic states", "method": {"name": "r²SCAN, with Löwdin's projections of the states", "program": "our DFT code", "known_error": "In our tests on 61 crystals, our DFT code and VASP agreed within 0.05 eV on a centre and 1 point on a share nine times in ten, but another choice of orbitals often changes a share by 10 to 60% of itself, and typically moves a centre by 0.1 eV, or by 0.3 for an early metal's d and 0.7 for a metal's p."}, "notes": ["Our DFT code projects the states on free atoms' orbitals, made orthogonal by Löwdin's method, and our own script averages over energy, so counts and shares are approximate.", "A shell's centre is the mean energy of the middle 80% of its filled states, over all its element's atoms, and its marks are the means around their 10% and 90% points. Its count includes its share of the bonds, so a formally empty shell has one too.", "In our tests against measurement (in arXiv:1505.05245 and arXiv:2007.11150), r²SCAN put the d states of Zn and Cd 1.6 to 3.2 eV too high.", "Energies are from the Fermi level, and states are counted down to −17 eV. A shell may have gaps between its marks, so its centre is a mean and needn't be a level. Weight in a distant band can pull a mark far out, and the centre too.", "Densities of states are of both spins, and are converged to about 5%, except beside narrow peaks and in dips. Those at the Fermi level are averaged over about 0.1 eV, so beside a steep edge they take in its tail.", "The rest of the states lies in shells that aren't named, such as most elements' outer s, or in no orbital, as between the atoms. Most metals' empty p shells aren't projected on, so their neighbours' counts and shares take in part of that weight.", "The empty d shell of Sr is projected on for the shares, and not for the counts.", "The d shell of Sr is wide enough to take in part of the neighbours' states, so its weight at the Fermi level can be too high."], "structure": {"cell": {"a": 11.753, "b": 4.417, "c": 8.559, "beta": 114.07}, "sites": [["Sr", "2a", 0, 0, 0], ["Sr", "4i", 0.193, 0, 0.6469], ["Zn", "4i", 0.4923, 0, 0.6519], ["Ga", "4i", 0.3034, 0, 0.0702]], "relaxed_in": "r²SCAN", "starting_structure": "a calculated one from the Alexandria database"}, "values": {"filled_shells": {"Zn 3d": {"electrons_per_atom": 10.0, "centre_eV": -7.26, "lower_mark_eV": -7.5, "upper_mark_eV": -7.1}, "Ga 4s": {"electrons_per_atom": 1.4, "centre_eV": -6.13, "lower_mark_eV": -8.2, "upper_mark_eV": -2.1}, "Ga 4p": {"electrons_per_atom": 3.0, "centre_eV": -1.91, "lower_mark_eV": -5.7, "upper_mark_eV": -0.3}}, "states_at_the_fermi_level_per_eV_per_atom": 0.65, "mean_states_per_eV_per_atom_in_ranges_from_the_fermi_level": {"−1.5 to 0 eV": 0.59, "−0.3 to 0 eV": 0.64, "0 to 0.3 eV": 0.66, "0 to 1.5 eV": 0.61}, "shares_at_the_fermi_level_percent": {"Sr 4d": 49, "Ga 4p": 27, "Ga 4s": 1, "the rest": 23}, "states_at_the_fermi_level_per_eV_per_atom_of_its_element": {"Sr 4d": 0.74, "Zn 3d": 0.007, "Ga 4s": 0.027, "Ga 4p": 0.6}}, "ground_state": {"method": "r²SCAN", "program": "our DFT code", "energy_above_hull_meV_per_atom": 40, "magnetic_order": "none"}, "notes_on_the_results": {"notes": ["Within 1.5 eV of the Fermi level the density of states, per eV and atom and averaged over about 0.1 eV, is highest (0.82) at +1.00 eV. Within 1.5 eV of the Fermi level it is lowest (0.44) at +0.50 eV."]}, "run_times": {"this_property": ["Our DFT code, r²SCAN single point with density of states, 2 runs (7 atoms, 9×9×9 k-mesh, 16×16×16 k-mesh for the density of states): 72 to 77 s each on 16 vCPUs (AMD EPYC).", "Of these, the runs added for the analysis of the shells (methods run: r²SCAN) used 19 vCPU-minutes.", "Of these, the runs added for the analysis of the Fermi level (methods run: r²SCAN) used 21 vCPU-minutes.", "A calculation may also rest on runs that weren't added for it."]}}